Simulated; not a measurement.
{"formula": "Ti6MoAl5", "space_group": "Cmmm", "property": "magnetic moments under pressure", "method": {"name": "r²SCAN, from cells of slightly less and more volume with the shape and atoms relaxed, at 0 K", "program": "dft", "known_error": "In our tests of r²SCAN on three strongly magnetic metals, the net moment's fall with pressure was within 12% of the measured one in two of them, but three times too small in YFe₂, and in 29 crystals whose d ln m/d ln V was 1 or more, another meta-GGA found no magnetic order in half, and typically differed by a factor of two in the rest."}, "caution": "Some of these results are doubtful; see the notes after them.", "structure": {"cell": {"a": 4.522, "b": 13.554, "c": 6.247}, "sites": [["Ti", "4k", 0, 0, 0.2549], ["Ti", "8n", 0, 0.3331, 0.2436], ["Mo", "2b", 0.5, 0, 0], ["Al", "2c", 0.5, 0, 0.5], ["Al", "4i", 0, 0.1586, 0], ["Al", "4j", 0, 0.1689, 0.5]], "relaxed_in": "r²SCAN", "starting_structure": "a calculated one from the Alexandria database"}, "values": {"log_moment_slope_with_log_volume": 9.14, "hydrostatic_bulk_modulus_GPa": 129}, "ground_state": {"method": "r²SCAN", "program": "dft", "energy_above_hull_meV_per_atom": 66, "magnetic_order": "ferromagnetic", "kind_of_order_is_decided_in_this_method": false}, "notes_on_the_results": {"notes": ["With 2% less and more volume (steps of 0.02 in ln V), and the shape and atoms relaxed, in the same magnetic order, the pressure changes by +2.70 and −2.48 GPa, which is a bulk modulus of 129 GPa. Each 1% of volume changes a by 0.35%, b by 0.34% and c by 0.31%.", "The integral of the spin density's size, which is 0.15 μB per atom, changes by −17.32% when squeezed and by +19.23% when stretched, so d ln m/d ln V is 9.14. The net moment changes by −0.264 and +0.285 μB per formula unit.", "Its elastic constants didn't settle whether the structure is mechanically stable, and these results are for it with its symmetry kept.", "The remaining notes are on the crystal's structure and ground state.", "The magnetic order is undecided, since the lowest states are too close to rank with confidence. DFT often gives a metal weak moments that the real one lacks, so this one's may not be real."]}, "run_times": {"this_property": ["r²SCAN relaxation in a fixed cell, 8 runs (12 atoms, 480 k-points, spin-polarised): from 41 s to 86 s (both of those: 3 steps) on 16 vCPUs (Intel Xeon), summing to 7.1 min."]}}